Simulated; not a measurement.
{"formula": "C8H22Al2F2N2O8P2", "space_group": "P-1", "property": "Bader charges", "method": {"name": "r²SCAN+rVV10, with Bader's analysis of the density", "program": "our DFT code", "known_error": "In our tests on over 100 crystals, our DFT code's and VASP's mean charges of an element differed by 0.01 e in the median, and by about 0.3 e at most, in perchlorates, where our DFT code's match a calculation with all the electrons."}, "notes": ["Sites are numbered by element in the order of the structure's list, and are given only where an element's atoms differ by 0.05 e or more.", "A Bader charge is not an oxidation state: in a salt it's usually smaller, and in an alloy it also counts how the atoms share the space.", "Our own script averages the atoms' charges, and gives any maximum of the density on a bond between two like atoms of a non-metal or metalloid to those atoms.", "The remaining notes are on the crystal's structure and ground state.", "The gap in r²SCAN+rVV10 is typically 20 to 30% too narrow, by our tests."], "structure": {"cell": {"a": 4.975, "b": 9.104, "c": 10.513, "alpha": 64.81, "beta": 85.12, "gamma": 77.54}, "sites": [["N", "2i", 0.0476, 0.3635, 0.1926], ["H", "2i", 0.1058, 0.7023, 0.7986], ["H", "2i", -0.0358, 0.1468, 0.4624], ["H", "2i", 0.138, 0.5941, 0.0589], ["H", "2i", 0.1743, 0.2183, 0.5413], ["H", "2i", 0.1958, 0.5169, 0.5449], ["H", "2i", 0.2181, 0.413, 0.929], ["H", "2i", 0.2311, 0.4499, 0.3107], ["H", "2i", 0.2403, 0.2967, 0.1816], ["H", "2i", 0.2342, 0.3872, 0.7258], ["H", "2i", 0.3195, 0.1374, 0.4186], ["H", "2i", 0.3756, 0.5698, 0.6505], ["Al", "2i", 0.2938, 0.8835, 0.1769], ["C", "2i", 0.0114, 0.48, 0.9363], ["C", "2i", 0.0644, 0.3831, 0.3269], ["C", "2i", 0.1362, 0.2105, 0.4441], ["C", "2i", 0.2013, 0.5156, 0.6486], ["P", "2i", 0.2981, 0.8983, 0.8746], ["O", "2i", 0.0186, 0.0513, 0.1413], ["O", "2i", 0.3701, 0.8353, 0.032], ["O", "2i", 0.4031, 0.7628, 0.8262], ["O", "2i", 0.4202, 0.0545, 0.7903], ["F", "2i", 0.23, 0.715, 0.3131]], "relaxed_in": "r²SCAN+rVV10", "starting_structure": "a measured one from the Crystallography Open Database"}, "values": {"mean_charges_e": {"N": -1.13, "H": 0.13, "Al": 2.6, "C": 0.14, "P": 3.91, "O": -1.62, "F": -0.89}, "charges_of_unlike_sites_e": {"H1": 0.51, "H2": 0.01, "H3": 0.07, "H4": 0.07, "H5": 0.07, "H6": 0.08, "H7": 0.05, "H8": 0.51, "H9": 0.02, "H10": 0.03, "H11": 0.01, "C1": 0.3, "C2": 0.3, "C3": -0.03, "C4": -0.01, "O1": -1.65, "O2": -1.65, "O3": -1.55, "O4": -1.64}, "mean_basin_volumes_Å3": {"N": 10.1, "H": 5.8, "Al": 3.5, "C": 8.6, "P": 2.7, "O": 18.1, "F": 18.1}}, "ground_state": {"method": "r²SCAN+rVV10", "program": "our DFT code", "energy_above_hull_meV_per_atom": 66, "magnetic_order": "none"}, "notes_on_the_results": {"notes": ["The basins leave out 2% of the cell, where the density is under 0.001 electrons per bohr³.", "The remaining notes are on the crystal's structure and ground state.", "Its volume ends 5% smaller than in the measured structure from which it began. The calculation leaves out thermal and zero-point expansion."]}, "run_times": {"this_property": ["Our DFT code, r²SCAN+rVV10 single point with Bader charges (46 atoms, 112 k-points): 28 s on 16 vCPUs (AMD EPYC)."]}}